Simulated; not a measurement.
{"formula": "CaNiC2", "space_group": "Amm2", "property": "orbital make-up of the electronic states", "method": {"name": "r²SCAN, with Löwdin's projections of the states", "program": "our DFT code", "known_error": "In our tests on 61 crystals, our DFT code and VASP agreed within 0.05 eV on a centre and 1 point on a share nine times in ten, but another choice of orbitals often changes a share by 10 to 60% of itself, and typically moves a centre by 0.1 eV, or by 0.3 for an early metal's d and 0.7 for a metal's p."}, "notes": ["Our DFT code projects the states on free atoms' orbitals, made orthogonal by Löwdin's method, and our own script averages over energy, so counts and shares are approximate.", "A shell's centre is the mean energy of the middle 80% of its filled states, over all its element's atoms, and its marks are the means around their 10% and 90% points. Its count includes its share of the bonds, so a formally empty shell has one too.", "Energies are from the Fermi level, and states are counted down to −12 eV, or −17 for C 2p. A shell may have gaps between its marks, so its centre is a mean and needn't be a level. Weight in a distant band can pull a mark far out, and the centre too.", "Densities of states are of both spins, and are converged to about 5%, except beside narrow peaks and in dips. Those at the Fermi level are averaged over about 0.1 eV, so beside a steep edge they take in its tail.", "The rest of the states lies in shells that aren't named, such as most elements' outer s, or in no orbital, as between the atoms. Most metals' empty p shells aren't projected on, so their neighbours' counts and shares take in part of that weight.", "The empty d shell of Ca is projected on for the shares, and not for the counts.", "The d shell of Ca is wide enough to take in part of the neighbours' states, so its weight at the Fermi level can be too high."], "caution": "The crystal's structure or ground state is in some doubt; see the notes after the results.", "structure": {"cell": {"a": 3.673, "b": 4.517, "c": 6.001}, "sites": [["Ca", "2a", 0, 0, 0], ["Ni", "2b", 0.5, 0, 0.3803], ["C", "4e", 0.5, 0.147, 0.6899]], "relaxed_in": "r²SCAN", "starting_structure": "a calculated one from the Open Quantum Materials Database"}, "values": {"filled_shells": {"Ni 3d": {"electrons_per_atom": 8.8, "centre_eV": -2.1, "lower_mark_eV": -4.4, "upper_mark_eV": -1.0}, "C 2p": {"electrons_per_atom": 3.5, "centre_eV": -4.95, "lower_mark_eV": -9.8, "upper_mark_eV": -1.6}}, "states_at_the_fermi_level_per_eV_per_atom": 0.088, "mean_states_per_eV_per_atom_in_ranges_from_the_fermi_level": {"−1.5 to 0 eV": 0.54, "−0.3 to 0 eV": 0.11, "0 to 0.3 eV": 0.13, "0 to 1.5 eV": 0.19}, "shares_at_the_fermi_level_percent": {"Ni 3d": 45, "C 2p": 27, "Ca 3d": 15, "the rest": 14}, "states_at_the_fermi_level_per_eV_per_atom_of_its_element": {"Ca 3d": 0.053, "Ni 3d": 0.16, "C 2p": 0.047}}, "ground_state": {"method": "r²SCAN", "program": "our DFT code", "energy_above_hull_meV_per_atom": 14, "magnetic_order": "none"}, "notes_on_the_results": {"notes": ["Within 1.5 eV of the Fermi level the density of states, per eV and atom and averaged over about 0.1 eV, is highest (1.32) at −1.45 eV. It stays above half of that from −2.68 to −1.23 eV, which reaches beyond those 1.5 eV. Within 1.5 eV of the Fermi level it is lowest (0.075) at −0.05 eV.", "The remaining notes are on the crystal's structure and ground state.", "The crystal lies 14 meV per atom above another structure of this formula, one from our own calculations in space group Cc.", "The ground state's bands, in r²SCAN, touch or overlap only slightly, and that functional can close a real gap."]}, "run_times": {"this_property": ["Our DFT code, r²SCAN single point with density of states, 2 runs (4 atoms, 10×10×10 k-mesh, 18×18×18 k-mesh for the density of states): 47 to 52 s each on 4 vCPUs (AMD EPYC).", "Of these, the runs added for the analysis of the shells (methods run: r²SCAN) used 3.1 vCPU-minutes.", "Of these, the runs added for the analysis of the Fermi level (methods run: r²SCAN) used 3.5 vCPU-minutes.", "A calculation may also rest on runs that weren't added for it."]}}